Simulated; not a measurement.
{"material": "monolayer MoS₂ on Ag(100)", "family": "contacts to monolayer semiconductors", "design": {"channel": "MoS2", "contact": "Ag", "face": "(100)"}, "system": "monolayer MoS₂ on Ag(100)", "channel": "MoS₂", "contact": "Ag", "contact_structure": "fcc", "contact_face": "(100)", "method": "One unstrained sheet on a slab of the contact, relaxed in r²SCAN+rVV10 by our DFT code, with 0.1 eV of Gaussian smearing, from a structure that the learned potential PET-MAD had chosen and relaxed. The Fermi level and the electrostatic potential are from r²SCAN+rVV10 single points in our DFT code. The work of separation is from r²SCAN+rVV10 single points on the whole and its two parts, in our DFT code. The free sheet's HSE06 band edges, from our DFT code, with corrections for spin–orbit coupling and the k-mesh from r²SCAN+rVV10 in VASP 6.6.1 (our patched build), are placed by the electrostatic potential at the sheet's innermost atoms. The values are the cells' weighted mean. The sheet can shift the work function even of this contact's underside, so that is taken from a single point on each bare slab, with the contact's atoms left in place, in r²SCAN+rVV10 in our DFT code. The change in the vacuum level is counted from that bare underside too, so it includes any change that the sheet makes by moving the contact's top atoms.", "check_against_measurements": {"summary": "Against published spectra of 18 monolayers on clean conductors (such as those of Bruix et al.), hole barriers were 0.20 eV off (root mean square, and 0.64 at worst), and the change from one channel to another 0.13 eV off, while three monolayer transistors' electron barriers (Xing et al. and Liu et al.) were 0.16 to 0.63 eV under the calculated ones. The change from one contact to another is much less sure: in those spectra it was 0.23 eV off, no better than predicting no change (0.20), and in devices, mostly of thicker flakes that were calculated as one sheet, it was 0.34 eV off against 0.42, a gain that rests on one laboratory's series, with only 5 of 14 large calculated changes measured at half their size or more. One more measured contact gave no result, as its relaxation didn't settle. A later comparison, with one spectrum each of MoSSe, WSSe, PtTe₂, phosphorene, arsenene and PbI₂ (such as that of Sakano et al.), was worse: their hole barriers were 0.38 eV off (0.73 for phosphorene), and a change of channel 0.41 eV, against 0.73 for predicting none. Beyond those, only the dichalcogenides of Mo and W, PtSe₂, InSe and GaSe were compared. The other properties, the metallic compounds and most of the other contacts weren't.", "properties": {"electron barrier": {"bar": "missed, with an error of 0.23 eV in a change of contact in spectra, against 0.20 for predicting no change, though it met the bar in devices and, over all the spectra, for a change of channel", "least_change_taken_as_resolved": "0.45 eV"}, "hole barrier": {"bar": "missed, with an error of 0.23 eV in a change of contact in spectra, against 0.20 for predicting no change, though it met the bar in devices and, over all the spectra, for a change of channel", "least_change_taken_as_resolved": "0.45 eV"}}, "failed": {"a barrier's change between two contacts, against spectra": "an error in a change of 0.23 eV, against a bar of 0.40 and 0.20 for predicting no change, though it beat that against devices"}}, "limits": "This is an ideal, clean and static contact to an undoped sheet, unlike a metal that is evaporated straight onto one. The free sheet's edges are moved rigidly, which leaves out the contact's screening of the gap and the mixing of their states. Barriers read from transistors can be far lower. Only pure Fe, Co and Ni have spin, and no charge density wave is looked for, though a contact's free top layer can relax into one. A thin slab's work function and the change in its vacuum level swing with its thickness, and the sheet can settle differently on each slab. Here the two slabs' changes are 0.11 eV apart (2.6% of the work function).", "caution": "Some of these results are doubtful; see the notes after them.", "definitions": "The electron barrier is the sheet's conduction edge less the Fermi level, and the hole barrier the Fermi level less its valence edge. The spacing is between the two facing planes of atoms. The work of separation parts the two without letting either relax.", "free_sheet": {"structure": "2H", "lattice_A": [3.172, 3.172], "ionisation_energy_eV": 6.305, "electron_affinity_eV": 4.228}, "values": {"electron_barrier_eV": 0.412, "hole_barrier_eV": 1.666, "work_function_of_slab_underside_eV": 4.257, "vacuum_level_change_on_adding_sheet_eV": 0.402, "rigid_work_of_separation_J_per_m2": 0.772, "spacing_between_outer_planes_A": 2.602}, "cells": [{"contact_thickness": "5 planes", "contact_strains": [0.0109, -0.0272], "area_A2": 130.73, "weight": 0.5, "values": {"electron_barrier_eV": 0.427, "hole_barrier_eV": 1.65, "work_function_of_slab_underside_eV": 4.22, "vacuum_level_change_on_adding_sheet_eV": 0.458, "rigid_work_of_separation_J_per_m2": 0.782, "spacing_between_outer_planes_A": 2.599}, "largest_force_eV_per_A": 0.005, "structure_from_learned_potential": {"cell_A": [[-3.172, 10.989, 0.0], [-11.103, -2.747, 0.0], [0.0, 0.0, 28.117]], "symbols": ["Mo", "S", "S", "Mo", "S", "S", "Mo", "S", "S", "Mo", "S", "S", "Mo", "S", "S", "Mo", "S", "S", "Mo", "S", "S", "Mo", "S", "S", "Mo", "S", "S", "Mo", "S", "S", "Mo", "S", "S", "Mo", "S", "S", "Mo", "S", "S", "Mo", "S", "S", "Mo", "S", "S", "Ag", "Ag", "Ag", "Ag", "Ag", "Ag", "Ag", "Ag", "Ag", "Ag", "Ag", "Ag", "Ag", "Ag", "Ag", "Ag", "Ag", "Ag", "Ag", "Ag", "Ag", "Ag", "Ag", "Ag", "Ag", "Ag", "Ag", "Ag", "Ag", "Ag", "Ag", "Ag", "Ag", "Ag", "Ag", "Ag", "Ag", "Ag", "Ag", "Ag", "Ag", "Ag", "Ag", "Ag", "Ag", "Ag", "Ag", "Ag", "Ag", "Ag", "Ag", "Ag", "Ag", "Ag", "Ag", "Ag", "Ag", "Ag", "Ag", "Ag", "Ag", "Ag", "Ag", "Ag", "Ag", "Ag", "Ag", "Ag", "Ag", "Ag", "Ag", "Ag", "Ag", "Ag", "Ag", "Ag", "Ag", "Ag", "Ag", "Ag"], "positions_A": [[-21.636, 3.387, 19.551], [-21.637, 5.218, 21.115], [-21.639, 5.219, 17.98], [-23.219, 6.134, 19.55], [-23.215, 7.968, 21.11], [-23.211, 7.977, 17.981], [-24.797, 8.887, 19.547], [-24.799, 10.716, 21.11], [-24.792, 10.727, 17.981], [-18.458, 3.376, 19.55], [-18.463, 5.21, 21.112], [-18.468, 5.2, 17.981], [-20.05, 6.123, 19.547], [-20.044, 7.958, 21.109], [-20.039, 7.96, 17.982], [-21.627, 8.881, 19.547], [-21.625, 10.709, 21.114], [-21.615, 10.717, 17.982], [-23.209, 11.631, 19.549], [-23.22, 13.46, 21.117], [-23.218, 13.461, 17.988], [-15.286, 3.378, 19.548], [-15.289, 5.211, 21.11], [-15.294, 5.203, 17.981], [-16.878, 6.12, 19.547], [-16.872, 7.955, 21.11], [-16.872, 7.953, 17.991], [-18.456, 8.869, 19.55], [-18.449, 10.704, 21.11], [-18.444, 10.703, 17.993], [-20.038, 11.622, 19.55], [-20.041, 13.453, 21.115], [-20.039, 13.444, 17.984], [-12.109, 3.393, 19.548], [-12.118, 5.219, 21.115], [-12.119, 5.222, 17.98], [-13.703, 6.129, 19.55], [-13.703, 7.963, 21.112], [-13.706, 7.965, 17.989], [-15.286, 8.877, 19.551], [-15.28, 10.712, 21.11], [-15.276, 10.714, 17.991], [-16.863, 11.626, 19.55], [-16.866, 13.458, 21.109], [-16.863, 13.455, 17.984], [-10.683, 6.165, 15.329], [-7.915, 6.896, 15.337], [-5.136, 7.574, 15.334], [-2.355, 8.232, 15.333], [-9.936, 3.402, 15.338], [-7.166, 4.132, 15.337], [-4.393, 4.816, 15.339], [-1.612, 5.473, 15.332], [-9.124, 0.66, 15.334], [-6.361, 1.392, 15.338], [-3.588, 2.075, 15.336], [-0.802, 2.729, 15.335], [-8.299, -2.077, 15.334], [-5.538, -1.344, 15.332], [-2.76, -0.665, 15.336], [0.026, -0.011, 15.334], [-12.491, 7.212, 13.281], [-9.715, 7.898, 13.281], [-6.939, 8.585, 13.281], [-4.164, 9.272, 13.281], [-11.698, 4.464, 13.281], [-8.922, 5.151, 13.281], [-6.146, 5.838, 13.281], [-3.371, 6.525, 13.281], [-10.905, 1.717, 13.281], [-8.129, 2.404, 13.281], [-5.353, 3.091, 13.281], [-2.578, 3.778, 13.281], [-10.112, -1.03, 13.281], [-7.336, -0.343, 13.281], [-4.56, 0.343, 13.281], [-1.784, 1.03, 13.281], [0.0, 0.0, 11.168], [-8.327, -2.06, 11.168], [-5.552, -1.374, 11.168], [-2.776, -0.687, 11.168], [-2.379, 8.242, 11.168], [-10.706, 6.181, 11.168], [-7.931, 6.868, 11.168], [-5.155, 7.555, 11.168], [-1.586, 5.495, 11.168], [-9.913, 3.434, 11.168], [-7.138, 4.121, 11.168], [-4.362, 4.808, 11.168], [-0.793, 2.747, 11.168], [-9.12, 0.687, 11.168], [-6.345, 1.374, 11.168], [-3.569, 2.06, 11.168], [-1.784, 1.03, 9.056], [-10.112, -1.03, 9.056], [-7.336, -0.343, 9.056], [-4.56, 0.343, 9.056], [-4.164, 9.272, 9.056], [-12.491, 7.212, 9.056], [-9.715, 7.898, 9.056], [-6.939, 8.585, 9.056], [-3.371, 6.525, 9.056], [-11.698, 4.464, 9.056], [-8.922, 5.151, 9.056], [-6.146, 5.838, 9.056], [-2.578, 3.778, 9.056], [-10.905, 1.717, 9.056], [-8.129, 2.404, 9.056], [-5.353, 3.091, 9.056], [-3.569, 2.06, 7.0], [-0.793, 2.747, 7.0], [-9.12, 0.687, 7.0], [-6.345, 1.374, 7.0], [-2.776, -0.687, 7.0], [0.0, 0.0, 7.0], [-8.327, -2.06, 7.0], [-5.552, -1.374, 7.0], [-5.155, 7.555, 7.0], [-2.379, 8.242, 7.0], [-10.706, 6.181, 7.0], [-7.931, 6.868, 7.0], [-4.362, 4.808, 7.0], [-1.586, 5.495, 7.0], [-9.913, 3.434, 7.0], [-7.138, 4.121, 7.0]]}, "structure_after_dft": {"cell_A": [[-3.172, 10.989, 0.0], [-11.103, -2.747, 0.0], [0.0, 0.0, 28.117]], "symbols": ["Mo", "S", "S", "Mo", "S", "S", "Mo", "S", "S", "Mo", "S", "S", "Mo", "S", "S", "Mo", "S", "S", "Mo", "S", "S", "Mo", "S", "S", "Mo", "S", "S", "Mo", "S", "S", "Mo", "S", "S", "Mo", "S", "S", "Mo", "S", "S", "Mo", "S", "S", "Mo", "S", "S", "Ag", "Ag", "Ag", "Ag", "Ag", "Ag", "Ag", "Ag", "Ag", "Ag", "Ag", "Ag", "Ag", "Ag", "Ag", "Ag", "Ag", "Ag", "Ag", "Ag", "Ag", "Ag", "Ag", "Ag", "Ag", "Ag", "Ag", "Ag", "Ag", "Ag", "Ag", "Ag", "Ag", "Ag", "Ag", "Ag", "Ag", "Ag", "Ag", "Ag", "Ag", "Ag", "Ag", "Ag", "Ag", "Ag", "Ag", "Ag", "Ag", "Ag", "Ag", "Ag", "Ag", "Ag", "Ag", "Ag", "Ag", "Ag", "Ag", "Ag", "Ag", "Ag", "Ag", "Ag", "Ag", "Ag", "Ag", "Ag", "Ag", "Ag", "Ag", "Ag", "Ag", "Ag", "Ag", "Ag", "Ag", "Ag", "Ag", "Ag"], "positions_A": [[-21.632, 3.386, 19.492], [-21.639, 5.216, 21.047], [-21.638, 5.218, 17.918], [-23.221, 6.136, 19.488], [-23.214, 7.965, 21.045], [-23.216, 7.981, 17.918], [-24.797, 8.889, 19.493], [-24.796, 10.718, 21.05], [-24.789, 10.728, 17.921], [-18.455, 3.374, 19.495], [-18.462, 5.206, 21.051], [-18.466, 5.196, 17.921], [-20.049, 6.122, 19.493], [-20.044, 7.955, 21.047], [-20.04, 7.952, 17.918], [-21.625, 8.878, 19.49], [-21.62, 10.706, 21.048], [-21.614, 10.712, 17.915], [-23.206, 11.629, 19.495], [-23.216, 13.458, 21.052], [-23.21, 13.455, 17.92], [-15.281, 3.379, 19.49], [-15.286, 5.211, 21.045], [-15.3, 5.204, 17.918], [-16.878, 6.12, 19.493], [-16.872, 7.955, 21.048], [-16.877, 7.95, 17.927], [-18.456, 8.869, 19.492], [-18.448, 10.703, 21.046], [-18.442, 10.7, 17.922], [-20.034, 11.62, 19.49], [-20.035, 13.45, 21.048], [-20.035, 13.443, 17.915], [-12.107, 3.393, 19.493], [-12.117, 5.222, 21.047], [-12.118, 5.22, 17.918], [-13.705, 6.132, 19.488], [-13.702, 7.964, 21.044], [-13.714, 7.969, 17.922], [-15.288, 8.879, 19.492], [-15.279, 10.712, 21.048], [-15.279, 10.718, 17.928], [-16.863, 11.628, 19.492], [-16.864, 13.46, 21.047], [-16.859, 13.457, 17.919], [-10.672, 6.156, 15.31], [-7.916, 6.917, 15.328], [-5.124, 7.582, 15.324], [-2.334, 8.213, 15.312], [-9.952, 3.39, 15.33], [-7.186, 4.145, 15.322], [-4.415, 4.821, 15.318], [-1.634, 5.457, 15.325], [-9.12, 0.642, 15.324], [-6.374, 1.41, 15.317], [-3.608, 2.089, 15.325], [-0.81, 2.718, 15.324], [-8.273, -2.091, 15.313], [-5.536, -1.317, 15.323], [-2.755, -0.65, 15.325], [0.051, -0.025, 15.321], [-12.491, 7.212, 13.276], [-9.715, 7.898, 13.276], [-6.939, 8.585, 13.276], [-4.164, 9.272, 13.276], [-11.698, 4.464, 13.276], [-8.922, 5.151, 13.276], [-6.146, 5.838, 13.276], [-3.371, 6.525, 13.276], [-10.905, 1.717, 13.276], [-8.129, 2.404, 13.276], [-5.353, 3.091, 13.276], [-2.578, 3.778, 13.276], [-10.112, -1.03, 13.276], [-7.336, -0.343, 13.276], [-4.56, 0.343, 13.276], [-1.784, 1.03, 13.276], [0.0, 0.0, 11.199], [-8.327, -2.06, 11.199], [-5.552, -1.374, 11.199], [-2.776, -0.687, 11.199], [-2.379, 8.242, 11.199], [-10.706, 6.181, 11.199], [-7.931, 6.868, 11.199], [-5.155, 7.555, 11.199], [-1.586, 5.495, 11.199], [-9.913, 3.434, 11.199], [-7.138, 4.121, 11.199], [-4.362, 4.808, 11.199], [-0.793, 2.747, 11.199], [-9.12, 0.687, 11.199], [-6.345, 1.374, 11.199], [-3.569, 2.06, 11.199], [-1.784, 1.03, 9.128], [-10.112, -1.03, 9.128], [-7.336, -0.343, 9.128], [-4.56, 0.343, 9.128], [-4.164, 9.272, 9.128], [-12.491, 7.212, 9.128], [-9.715, 7.898, 9.128], [-6.939, 8.585, 9.128], [-3.371, 6.525, 9.128], [-11.698, 4.464, 9.128], [-8.922, 5.151, 9.128], [-6.146, 5.838, 9.128], [-2.578, 3.778, 9.128], [-10.905, 1.717, 9.128], [-8.129, 2.404, 9.128], [-5.353, 3.091, 9.128], [-3.569, 2.06, 7.093], [-0.793, 2.747, 7.093], [-9.12, 0.687, 7.093], [-6.345, 1.374, 7.093], [-2.776, -0.687, 7.093], [0.0, 0.0, 7.093], [-8.327, -2.06, 7.093], [-5.552, -1.374, 7.093], [-5.155, 7.555, 7.093], [-2.379, 8.242, 7.093], [-10.706, 6.181, 7.093], [-7.931, 6.868, 7.093], [-4.362, 4.808, 7.093], [-1.586, 5.495, 7.093], [-9.913, 3.434, 7.093], [-7.138, 4.121, 7.093]]}}, {"contact_thickness": "6 planes", "contact_strains": [0.0109, -0.0272], "area_A2": 130.73, "weight": 0.5, "values": {"electron_barrier_eV": 0.396, "hole_barrier_eV": 1.681, "work_function_of_slab_underside_eV": 4.295, "vacuum_level_change_on_adding_sheet_eV": 0.346, "rigid_work_of_separation_J_per_m2": 0.762, "spacing_between_outer_planes_A": 2.605}, "largest_force_eV_per_A": 0.022, "structure_from_learned_potential": {"cell_A": [[-3.172, 10.989, 0.0], [-11.103, -2.747, 0.0], [0.0, 0.0, 30.22]], "symbols": ["Mo", "S", "S", "Mo", "S", "S", "Mo", "S", "S", "Mo", "S", "S", "Mo", "S", "S", "Mo", "S", "S", "Mo", "S", "S", "Mo", "S", "S", "Mo", "S", "S", "Mo", "S", "S", "Mo", "S", "S", "Mo", "S", "S", "Mo", "S", "S", "Mo", "S", "S", "Mo", "S", "S", "Ag", "Ag", "Ag", "Ag", "Ag", "Ag", "Ag", "Ag", "Ag", "Ag", "Ag", "Ag", "Ag", "Ag", "Ag", "Ag", "Ag", "Ag", "Ag", "Ag", "Ag", "Ag", "Ag", "Ag", "Ag", "Ag", "Ag", "Ag", "Ag", "Ag", "Ag", "Ag", "Ag", "Ag", "Ag", "Ag", "Ag", "Ag", "Ag", "Ag", "Ag", "Ag", "Ag", "Ag", "Ag", "Ag", "Ag", "Ag", "Ag", "Ag", "Ag", "Ag", "Ag", "Ag", "Ag", "Ag", "Ag", "Ag", "Ag", "Ag", "Ag", "Ag", "Ag", "Ag", "Ag", "Ag", "Ag", "Ag", "Ag", "Ag", "Ag", "Ag", "Ag", "Ag", "Ag", "Ag", "Ag", "Ag", "Ag", "Ag", "Ag", "Ag", "Ag", "Ag", "Ag", "Ag", "Ag", "Ag", "Ag", "Ag", "Ag", "Ag", "Ag", "Ag", "Ag", "Ag"], "positions_A": [[-21.636, 3.385, 21.655], [-21.638, 5.216, 23.218], [-21.64, 5.217, 20.084], [-23.219, 6.132, 21.653], [-23.216, 7.966, 23.213], [-23.211, 7.975, 20.085], [-24.797, 8.885, 21.65], [-24.8, 10.714, 23.214], [-24.792, 10.725, 20.085], [-18.458, 3.374, 21.653], [-18.464, 5.208, 23.215], [-18.468, 5.198, 20.085], [-20.051, 6.12, 21.651], [-20.044, 7.956, 23.213], [-20.039, 7.957, 20.086], [-21.627, 8.879, 21.651], [-21.625, 10.707, 23.217], [-21.615, 10.715, 20.086], [-23.209, 11.629, 21.652], [-23.22, 13.457, 23.22], [-23.218, 13.459, 20.092], [-15.286, 3.376, 21.652], [-15.29, 5.208, 23.214], [-15.295, 5.201, 20.085], [-16.879, 6.118, 21.651], [-16.872, 7.952, 23.213], [-16.872, 7.95, 20.094], [-18.456, 8.867, 21.653], [-18.449, 10.701, 23.213], [-18.444, 10.701, 20.096], [-20.038, 11.62, 21.654], [-20.041, 13.45, 23.218], [-20.04, 13.441, 20.088], [-12.109, 3.39, 21.651], [-12.119, 5.217, 23.218], [-12.119, 5.22, 20.084], [-13.704, 6.127, 21.654], [-13.704, 7.961, 23.215], [-13.706, 7.963, 20.092], [-15.287, 8.875, 21.654], [-15.28, 10.709, 23.213], [-15.276, 10.712, 20.094], [-16.863, 11.623, 21.653], [-16.866, 13.455, 23.213], [-16.863, 13.453, 20.088], [-10.681, 6.163, 17.43], [-7.915, 6.898, 17.438], [-5.135, 7.576, 17.435], [-2.354, 8.23, 17.434], [-9.938, 3.4, 17.439], [-7.17, 4.133, 17.438], [-4.396, 4.816, 17.44], [-1.614, 5.471, 17.432], [-9.125, 0.657, 17.435], [-6.363, 1.393, 17.439], [-3.59, 2.075, 17.437], [-0.804, 2.728, 17.436], [-8.298, -2.079, 17.435], [-5.538, -1.342, 17.432], [-2.76, -0.664, 17.437], [0.028, -0.012, 17.435], [-12.491, 7.212, 15.381], [-9.715, 7.898, 15.381], [-6.939, 8.585, 15.381], [-4.164, 9.272, 15.381], [-11.698, 4.464, 15.381], [-8.922, 5.151, 15.381], [-6.146, 5.838, 15.381], [-3.371, 6.525, 15.381], [-10.905, 1.717, 15.381], [-8.129, 2.404, 15.381], [-5.353, 3.091, 15.381], [-2.578, 3.778, 15.381], [-10.112, -1.03, 15.381], [-7.336, -0.343, 15.381], [-4.56, 0.343, 15.381], [-1.784, 1.03, 15.381], [0.0, 0.0, 13.271], [-8.327, -2.06, 13.271], [-5.552, -1.374, 13.271], [-2.776, -0.687, 13.271], [-2.379, 8.242, 13.271], [-10.706, 6.181, 13.271], [-7.931, 6.868, 13.271], [-5.155, 7.555, 13.271], [-1.586, 5.495, 13.271], [-9.913, 3.434, 13.271], [-7.138, 4.121, 13.271], [-4.362, 4.808, 13.271], [-0.793, 2.747, 13.271], [-9.12, 0.687, 13.271], [-6.345, 1.374, 13.271], [-3.569, 2.06, 13.271], [-1.784, 1.03, 11.168], [-10.112, -1.03, 11.168], [-7.336, -0.343, 11.168], [-4.56, 0.343, 11.168], [-4.164, 9.272, 11.168], [-12.491, 7.212, 11.168], [-9.715, 7.898, 11.168], [-6.939, 8.585, 11.168], [-3.371, 6.525, 11.168], [-11.698, 4.464, 11.168], [-8.922, 5.151, 11.168], [-6.146, 5.838, 11.168], [-2.578, 3.778, 11.168], [-10.905, 1.717, 11.168], [-8.129, 2.404, 11.168], [-5.353, 3.091, 11.168], [-3.569, 2.06, 9.058], [-0.793, 2.747, 9.058], [-9.12, 0.687, 9.058], [-6.345, 1.374, 9.058], [-2.776, -0.687, 9.058], [0.0, 0.0, 9.058], [-8.327, -2.06, 9.058], [-5.552, -1.374, 9.058], [-5.155, 7.555, 9.058], [-2.379, 8.242, 9.058], [-10.706, 6.181, 9.058], [-7.931, 6.868, 9.058], [-4.362, 4.808, 9.058], [-1.586, 5.495, 9.058], [-9.913, 3.434, 9.058], [-7.138, 4.121, 9.058], [-5.353, 3.091, 7.0], [-2.578, 3.778, 7.0], [-10.905, 1.717, 7.0], [-8.129, 2.404, 7.0], [-4.56, 0.343, 7.0], [-1.784, 1.03, 7.0], [-10.112, -1.03, 7.0], [-7.336, -0.343, 7.0], [-6.939, 8.585, 7.0], [-4.164, 9.272, 7.0], [-12.491, 7.212, 7.0], [-9.715, 7.898, 7.0], [-6.146, 5.838, 7.0], [-3.371, 6.525, 7.0], [-11.698, 4.464, 7.0], [-8.922, 5.151, 7.0]]}, "structure_after_dft": {"cell_A": [[-3.172, 10.989, 0.0], [-11.103, -2.747, 0.0], [0.0, 0.0, 30.22]], "symbols": ["Mo", "S", "S", "Mo", "S", "S", "Mo", "S", "S", "Mo", "S", "S", "Mo", "S", "S", "Mo", "S", "S", "Mo", "S", "S", "Mo", "S", "S", "Mo", "S", "S", "Mo", "S", "S", "Mo", "S", "S", "Mo", "S", "S", "Mo", "S", "S", "Mo", "S", "S", "Mo", "S", "S", "Ag", "Ag", "Ag", "Ag", "Ag", "Ag", "Ag", "Ag", "Ag", "Ag", "Ag", "Ag", "Ag", "Ag", "Ag", "Ag", "Ag", "Ag", "Ag", "Ag", "Ag", "Ag", "Ag", "Ag", "Ag", "Ag", "Ag", "Ag", "Ag", "Ag", "Ag", "Ag", "Ag", "Ag", "Ag", "Ag", "Ag", "Ag", "Ag", "Ag", "Ag", "Ag", "Ag", "Ag", "Ag", "Ag", "Ag", "Ag", "Ag", "Ag", "Ag", "Ag", "Ag", "Ag", "Ag", "Ag", "Ag", "Ag", "Ag", "Ag", "Ag", "Ag", "Ag", "Ag", "Ag", "Ag", "Ag", "Ag", "Ag", "Ag", "Ag", "Ag", "Ag", "Ag", "Ag", "Ag", "Ag", "Ag", "Ag", "Ag", "Ag", "Ag", "Ag", "Ag", "Ag", "Ag", "Ag", "Ag", "Ag", "Ag", "Ag", "Ag", "Ag", "Ag", "Ag", "Ag"], "positions_A": [[-21.632, 3.383, 21.58], [-21.64, 5.213, 23.135], [-21.638, 5.216, 20.006], [-23.221, 6.134, 21.576], [-23.214, 7.963, 23.134], [-23.216, 7.979, 20.006], [-24.797, 8.888, 21.582], [-24.796, 10.717, 23.139], [-24.79, 10.726, 20.01], [-18.455, 3.371, 21.584], [-18.463, 5.203, 23.139], [-18.467, 5.193, 20.009], [-20.05, 6.119, 21.581], [-20.045, 7.952, 23.136], [-20.04, 7.95, 20.006], [-21.625, 8.875, 21.578], [-21.621, 10.704, 23.136], [-21.614, 10.709, 20.003], [-23.206, 11.628, 21.584], [-23.217, 13.456, 23.14], [-23.21, 13.453, 20.008], [-15.281, 3.377, 21.578], [-15.286, 5.209, 23.134], [-15.3, 5.202, 20.006], [-16.879, 6.116, 21.582], [-16.873, 7.952, 23.137], [-16.878, 7.948, 20.017], [-18.458, 8.866, 21.581], [-18.449, 10.702, 23.135], [-18.442, 10.698, 20.012], [-20.034, 11.618, 21.578], [-20.036, 13.448, 23.136], [-20.035, 13.44, 20.003], [-12.107, 3.392, 21.581], [-12.117, 5.221, 23.135], [-12.119, 5.218, 20.006], [-13.706, 6.129, 21.576], [-13.702, 7.962, 23.132], [-13.714, 7.967, 20.012], [-15.289, 8.877, 21.582], [-15.28, 10.711, 23.137], [-15.279, 10.717, 20.017], [-16.863, 11.626, 21.581], [-16.864, 13.459, 23.136], [-16.859, 13.455, 20.007], [-10.669, 6.154, 17.393], [-7.915, 6.922, 17.412], [-5.123, 7.583, 17.407], [-2.332, 8.211, 17.396], [-9.954, 3.386, 17.413], [-7.192, 4.149, 17.406], [-4.421, 4.821, 17.4], [-1.637, 5.453, 17.407], [-9.12, 0.641, 17.406], [-6.377, 1.415, 17.399], [-3.609, 2.089, 17.407], [-0.809, 2.715, 17.406], [-8.269, -2.092, 17.396], [-5.534, -1.312, 17.407], [-2.752, -0.65, 17.407], [0.054, -0.028, 17.403], [-12.491, 7.212, 15.359], [-9.715, 7.898, 15.359], [-6.939, 8.585, 15.359], [-4.164, 9.272, 15.359], [-11.698, 4.464, 15.359], [-8.922, 5.151, 15.359], [-6.146, 5.838, 15.359], [-3.371, 6.525, 15.359], [-10.905, 1.717, 15.359], [-8.129, 2.404, 15.359], [-5.353, 3.091, 15.359], [-2.578, 3.778, 15.359], [-10.112, -1.03, 15.359], [-7.336, -0.343, 15.359], [-4.56, 0.343, 15.359], [-1.784, 1.03, 15.359], [0.0, 0.0, 13.286], [-8.327, -2.06, 13.286], [-5.552, -1.374, 13.286], [-2.776, -0.687, 13.286], [-2.379, 8.242, 13.286], [-10.706, 6.181, 13.286], [-7.931, 6.868, 13.286], [-5.155, 7.555, 13.286], [-1.586, 5.495, 13.286], [-9.913, 3.434, 13.286], [-7.138, 4.121, 13.286], [-4.362, 4.808, 13.286], [-0.793, 2.747, 13.286], [-9.12, 0.687, 13.286], [-6.345, 1.374, 13.286], [-3.569, 2.06, 13.286], [-1.784, 1.03, 11.218], [-10.112, -1.03, 11.218], [-7.336, -0.343, 11.218], [-4.56, 0.343, 11.218], [-4.164, 9.272, 11.218], [-12.491, 7.212, 11.218], [-9.715, 7.898, 11.218], [-6.939, 8.585, 11.218], [-3.371, 6.525, 11.218], [-11.698, 4.464, 11.218], [-8.922, 5.151, 11.218], [-6.146, 5.838, 11.218], [-2.578, 3.778, 11.218], [-10.905, 1.717, 11.218], [-8.129, 2.404, 11.218], [-5.353, 3.091, 11.218], [-3.569, 2.06, 9.151], [-0.793, 2.747, 9.151], [-9.12, 0.687, 9.151], [-6.345, 1.374, 9.151], [-2.776, -0.687, 9.151], [0.0, 0.0, 9.151], [-8.327, -2.06, 9.151], [-5.552, -1.374, 9.151], [-5.155, 7.555, 9.151], [-2.379, 8.242, 9.151], [-10.706, 6.181, 9.151], [-7.931, 6.868, 9.151], [-4.362, 4.808, 9.151], [-1.586, 5.495, 9.151], [-9.913, 3.434, 9.151], [-7.138, 4.121, 9.151], [-5.353, 3.091, 7.115], [-2.578, 3.778, 7.115], [-10.905, 1.717, 7.115], [-8.129, 2.404, 7.115], [-4.56, 0.343, 7.115], [-1.784, 1.03, 7.115], [-10.112, -1.03, 7.115], [-7.336, -0.343, 7.115], [-6.939, 8.585, 7.115], [-4.164, 9.272, 7.115], [-12.491, 7.212, 7.115], [-9.715, 7.898, 7.115], [-6.146, 5.838, 7.115], [-3.371, 6.525, 7.115], [-11.698, 4.464, 7.115], [-8.922, 5.151, 7.115]]}}], "notes_on_the_results": {"notes": ["some of the sheet's atoms lie about a bond's length from the contact's, so mixed states may lie in its gap"]}, "run_times": ["starting structure from the learned potential PET-MAD, 2 runs (125 to 141 atoms): 61 to 70 s each on 16 vCPUs (AMD EPYC).", "r²SCAN+rVV10 relaxation in our DFT code, 2 runs (125 to 141 atoms): 592 to 1,719 s each on 60 vCPUs (AMD EPYC).", "r²SCAN+rVV10 single point in our DFT code, 2 runs (125 to 141 atoms): 229 to 416 s each on 60 vCPUs (AMD EPYC).", "r²SCAN+rVV10 single points on the whole and its two parts in our DFT code, 2 runs (125 to 141 atoms): 188 to 583 s each on 60 vCPUs (AMD EPYC).", "single point in r²SCAN+rVV10, in our DFT code, 2 runs (80 to 96 atoms): 104 to 182 s each on 16 vCPUs (AMD EPYC, Intel Xeon)."]}